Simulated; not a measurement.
{"formula": "Cs2MgPo2", "space_group": "Ibam", "property": "spin–orbit splittings at the band edges", "method": {"name": "r²SCAN with spin–orbit coupling", "program": "dft", "known_error": "In our tests on 11 semiconductors with no atom heavier than tellurium, r²SCAN's split-off energies were typically 5% under the measured ones (in Carrier and Wei, arXiv:cond-mat/0403409), while its gaps are usually too narrow, and its spin splittings have had only one test against measurement (Sakano et al., arXiv:1205.3005)."}, "notes": ["The bands, and so the gap, were made self-consistent with spin–orbit coupling, with no atom moved.", "The crystal has an inversion, which with time reversal keeps every level twofold, so no band's spins are split.", "Coordinates of k are in the reciprocal axes of the conventional cell.", "The remaining notes are on the crystal's structure and ground state.", "Nearly all the compounds of Po from which the hull is built are copies of like elements' compounds, so a missing competing phase is likelier than usual.", "Without spin–orbit coupling, the gap in r²SCAN+rVV10 of a compound of Pb, Bi or Po can be far wider than the real one, as it is in PbTe and Bi₂Te₃.", "With spin–orbit coupling a gap in r²SCAN+rVV10 is usually too narrow, so it needn't be nearer the real one than the gap without."], "values": {"r²SCAN_gap_without_the_coupling_eV": 2.1, "r²SCAN_gap_with_the_coupling_eV": 1.74, "valence_top_at": "near k = (0, 0, 0.25)", "conduction_bottom_at": "Γ", "valence_spin_splitting_meV": 0, "valence_spin_splitting_coefficient_α_eV_Å": 0, "conduction_spin_splitting_meV": 0, "conduction_spin_splitting_coefficient_α_eV_Å": 0}, "structure": {"cell": {"a": 8.124, "b": 15.602, "c": 7.422}, "sites": [["Cs", "8j", 0.1697, 0.3551, 0], ["Mg", "4a", 0, 0, 0.25], ["Po", "8j", 0.1889, 0.1039, 0]], "relaxed_in": "r²SCAN+rVV10", "starting_structure": "a guess, made by putting other elements into another crystal's structure, with its cell estimated from like compounds, by learned potentials and a fit to DFT's volumes"}, "ground_state": {"method": "r²SCAN+rVV10", "program": "dft", "energy_above_hull_meV_per_atom": 0, "magnetic_order": "none"}, "notes_on_the_results": {"notes": ["Without the coupling, neither edge is a threefold level that lies clear of the other bands, so no split-off energy is given."]}, "run_times": {"this_property": ["r²SCAN single point, 2 runs (10 atoms): 12 s (3×3×3 k-mesh) and 21 s (75 k-points) on 4 vCPUs (Intel Xeon).", "r²SCAN single point with band energies (10 atoms, 3×3×3 k-mesh, bands at 58 k-points): 19 s on 16 vCPUs (Intel Xeon).", "r²SCAN single point with band energies (10 atoms, 3×3×3 k-mesh, bands at 16 k-points): 18 s on 4 vCPUs (Intel Xeon).", "r²SCAN+SOC single point with band energies (10 atoms, 3×3×3 k-mesh, with a search for the band edges over many further k-points): 11 min on 16 vCPUs (Intel Xeon).", "Together these used 3.1 vCPU-hours."]}}